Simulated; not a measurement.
{"formula": "BaMgAg2Zn2", "space_group": "P-3m1", "property": "orbital make-up of the electronic states", "method": {"name": "r²SCAN, with Löwdin's projections of the states", "program": "our DFT code", "known_error": "In our tests on 61 crystals, our DFT code and VASP agreed within 0.05 eV on a centre and 1 point on a share nine times in ten, but another choice of orbitals often changes a share by 10 to 60% of itself, and typically moves a centre by 0.1 eV, or by 0.3 for an early metal's d and 0.7 for a metal's p."}, "notes": ["Our DFT code projects the states on free atoms' orbitals, made orthogonal by Löwdin's method, and our own script averages over energy, so counts and shares are approximate.", "A shell's centre is the mean energy of the middle 80% of its filled states, over all its element's atoms, and its marks are the means around their 10% and 90% points. Its count includes its share of the bonds, so a formally empty shell has one too.", "In our tests against measurement (in arXiv:1505.05245 and arXiv:2007.11150), r²SCAN put the d states of Zn and Cd 1.6 to 3.2 eV too high.", "Energies are from the Fermi level, and states are counted down to −12 eV, or −17 for Ba 5p and Zn 3d. A shell may have gaps between its marks, so its centre is a mean and needn't be a level. Weight in a distant band can pull a mark far out, and the centre too.", "Densities of states are of both spins, and are converged to about 5%, except beside narrow peaks and in dips. Those at the Fermi level are averaged over about 0.1 eV, so beside a steep edge they take in its tail.", "The empty d shell of Ba is projected on for the shares, and not for the counts.", "The d shell of Ba is wide enough to take in part of the neighbours' states, so its weight at the Fermi level can be too high.", "These states are calculated without spin–orbit coupling, which would split Ba 5p."], "caution": "Some of these results are doubtful; see the notes after them.", "structure": {"cell": {"a": 4.58, "c": 7.675}, "sites": [["Ba", "1a", 0, 0, 0], ["Mg", "1b", 0, 0, 0.5], ["Ag", "2d", "1/3", "2/3", 0.3262], ["Zn", "2d", "1/3", "2/3", 0.6824]], "relaxed_in": "r²SCAN", "starting_structure": "a calculated one from the Alexandria database"}, "values": {"filled_shells": {"Ba 5p": {"electrons_per_atom": 6.0, "centre_eV": -14.05, "lower_mark_eV": -14.2, "upper_mark_eV": -14.0}, "Ag 4d": {"electrons_per_atom": 9.9, "centre_eV": -5.19, "lower_mark_eV": -6.1, "upper_mark_eV": -4.6}, "Zn 3d": {"electrons_per_atom": 10.0, "centre_eV": -7.47, "lower_mark_eV": -7.6, "upper_mark_eV": -7.1}}, "states_at_the_fermi_level_per_eV_per_atom": 0.5, "mean_states_per_eV_per_atom_in_ranges_from_the_fermi_level": {"−1.5 to 0 eV": 0.37, "−0.3 to 0 eV": 0.43, "0 to 0.3 eV": 0.55, "0 to 1.5 eV": 0.48}, "shares_at_the_fermi_level_percent": {"Ba 5d": 30, "Ag 4d": 2, "the rest": 68}, "states_at_the_fermi_level_per_eV_per_atom_of_its_element": {"Ba 5d": 0.89, "Ag 4d": 0.032, "Zn 3d": 0.005}}, "ground_state": {"method": "r²SCAN", "program": "our DFT code", "energy_above_hull_meV_per_atom": 34, "magnetic_order": "none"}, "notes_on_the_results": {"notes": ["Within 1.5 eV of the Fermi level the density of states, per eV and atom and averaged over about 0.1 eV, is highest (0.60) at +0.55 eV. It stays above half of that from −1.88 to +1.48 eV, which reaches beyond those 1.5 eV. Within 1.5 eV of the Fermi level it is lowest (0.30) at the upper end of that range.", "The rest of the states lies in shells that aren't named, such as most elements' outer s, or in no orbital, as between the atoms. At the Fermi level it is so large that the named shells are a poor description. Most metals' empty p shells aren't projected on, so their neighbours' counts and shares take in part of that weight."]}, "run_times": {"this_property": ["Our DFT code, r²SCAN single point with density of states, 2 runs (6 atoms, 405 k-points, 2,601-point k-mesh for the density of states): 13 s each on 16 vCPUs (AMD EPYC).", "Of these, the runs added for the analysis of the shells (methods run: r²SCAN) used 3.5 vCPU-minutes.", "Of these, the runs added for the analysis of the Fermi level (methods run: r²SCAN) used 3.5 vCPU-minutes.", "A calculation may also rest on runs that weren't added for it."]}}